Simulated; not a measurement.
{"formula": "BaTiS4", "space_group": "C2/c", "property": "dielectric response", "method": {"name": "r²SCAN perturbation theory for the field, and r²SCAN+rVV10 finite displacements for the vibrations, at 0 K", "program": "dft", "known_error": "In our tests against measurements, in r²SCAN, electronic permittivities over 5, in transition metals' compounds, were typically 16% too high (12 crystals), and static ones under 20 in those compounds were 13% off (10, mostly measured at room temperature)."}, "notes": ["The indices and the reflectance, at normal incidence, hold well below the gap and above the vibrations, and the polarisability is by Clausius and Mossotti's relation. A single permittivity is a mean over directions, and the single index and the reflectance follow from the mean electronic permittivity. The principal indices are listed lowest first, and the birefringence is their spread.", "Tensors have x along a and y in the plane of a and b, and a Born tensor is that of the atom at its site's listed position, with a row for each direction of the field. An element's sites are numbered in the structure's order.", "The listed frequencies are harmonic, at Γ and transverse, with each degenerate set given once. Stability away from Γ wasn't calculated.", "The remaining notes are on the crystal's structure and ground state.", "The gap in r²SCAN+rVV10 is typically 20 to 30% too narrow, by our tests."], "values": {"static_permittivity": 10.9, "electronic_permittivity": 5.48, "ionic_permittivity": 5.41, "refractive_index": 2.34, "principal_refractive_indices": [2.228, 2.293, 2.496], "birefringence": 0.268, "reflectance_below_the_gap": 0.161, "electronic_polarisability_Å3_per_formula_unit": 23.5, "static_permittivity_tensor": [[11.0, 0, -0.7], [0, 9.1, 0], [-0.7, 0, 12.6]], "electronic_permittivity_tensor": [[5.27, 0, -0.54], [0, 5.26, 0], [-0.54, 0, 5.93]], "born_charges_e": [{"site": "Ba", "mean": 2.86, "tensor": [[3.12, 0, 0.03], [0, 2.91, 0], [-0.12, 0, 2.54]]}, {"site": "Ti", "mean": 3.47, "tensor": [[3.24, 0, -0.66], [0, 3.4, 0], [0.32, 0, 3.78]]}, {"site": "S1", "mean": -1.04, "tensor": [[-0.53, 0.43, 0.07], [0.37, -1.09, -0.26], [-0.29, -0.49, -1.5]]}, {"site": "S2", "mean": -2.12, "tensor": [[-2.65, 1.21, 0.24], [0.97, -2.06, -0.14], [0.19, -0.07, -1.66]]}], "infrared_active_frequencies_cm-1": [61, 70, 111, 113, 123, 146, 152, 176, 200, 248, 295, 297, 417, 426, 502], "permittivity_that_each_adds": [0.47, 0.74, 0.75, 0.79, 0.02, 0.61, 0.62, 0.09, 0.11, 0.05, 0.47, 0.03, 0.39, 0.27, 0.01], "other_optical_frequencies_cm-1": [53, 58, 76, 78, 105, 115, 137, 147, 157, 170, 205, 229, 240, 320, 329, 428, 450, 508], "highest_polar_longitudinal_frequency_cm-1": 504}, "structure": {"cell": {"a": 6.986, "b": 16.708, "c": 5.671, "beta": 95.96}, "sites": [["Ba", "4e", 0, 0.1803, 0.25], ["Ti", "4e", 0, 0.4147, 0.25], ["S", "8f", 0.1266, 0.4421, 0.6695], ["S", "8f", 0.2503, 0.3345, 0.2163]], "relaxed_in": "r²SCAN+rVV10", "starting_structure": "a calculated one from the Alexandria database"}, "ground_state": {"method": "r²SCAN+rVV10", "program": "dft", "energy_above_hull_meV_per_atom": 128, "magnetic_order": "none"}, "notes_on_the_results": {"notes": ["Of the 5.41 that the ions add to the mean permittivity, 0.79 comes from the vibration at 113 cm⁻¹ (kinetic energy 49% Ba and 42% S), 0.75 from that at 111 cm⁻¹ (67% S, 19% Ba and 15% Ti) and 0.74 from that at 70 cm⁻¹ (63% S and 29% Ba). The lowest vibration that adds 0.1 or more is at 61 cm⁻¹ (48% Ba, 27% S and 25% Ti), and adds 0.47. The polar vibrations' mean frequency, weighted by what each adds and taken over inverse squares, is 108 cm⁻¹.", "The lowest optical vibration's kinetic energy is 84% Ba and 15% S, and the highest one's 100% S.", "The structure's symmetry forbids piezoelectricity."]}, "run_times": {"this_property": ["r²SCAN+rVV10 finite-difference Γ-point phonons with their ground state (12 atoms, 48 k-points): 2.5 min on 16 vCPUs (Intel Xeon).", "r²SCAN DFPT permittivity and Born charges with their ground state (12 atoms, 48 k-points, further k-points of its own for the field's response): 26 s on 16 vCPUs (Intel Xeon).", "Together these used 47 vCPU-minutes."]}}